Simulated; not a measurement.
{"formula": "Ta3C", "space_group": "R-3m", "property": "optical response and colour of a metal", "method": {"name": "r²SCAN", "program": "dft", "known_error": "In our tests on 21 metals, its reflectance near 633 nm missed the measured one by 4 percentage points in the median, but by 19 to 28 in copper, TiN and AuAl₂, and in an earlier test by 38 in VN."}, "notes": ["The spectrum is that of independent particles, without local fields or spin–orbit coupling. The free electrons' damping isn't calculated, but taken as 0.1 eV. The transitions between bands are smeared by 0.1 eV, and their lifetimes, which would smooth peaks and dips, are left out.", "A reflectance is a flat surface's at normal incidence, and the colour is that of its mirror reflection in daylight. They and ε are means over polarisations. The film is free-standing and has that mean ε, and the sunlight is AM1.5G. The sphere is far smaller than the wavelength, and a value for a range is a mean over photon energy.", "The lowest plasmon is taken as the first energy at which ε₁ rises through zero with an ε₂ under 2, or under 5 if that zero is sharp. The strongest peak of energy loss can lie far higher. Over 8 eV ε₁ often grazes zero, so the plasmon can be many eV wide, and another zero could have counted. Its energy hasn't been tested against measurement."], "structure": {"cell": {"a": 3.071, "c": 22.128}, "sites": [["Ta", "3a", 0, 0, 0], ["Ta", "6c", 0, 0, 0.2241], ["C", "3b", 0, 0, 0.5]], "relaxed_in": "r²SCAN", "starting_structure": "a calculated one from the Alexandria database"}, "values": {"unscreened_plasma_energy_of_free_electrons_eV": 4.14, "least_unscreened_plasma_energy_over_polarisations_eV": 2.94, "polarisation_of_plasmon_and_onset": "across c", "lowest_plasmon_eV": 19.72, "interband_onset_eV": null, "reflectance_percent": {"450 nm": 50, "550 nm": 48, "633 nm": 51, "650 nm": 52}, "permittivity_at_633_nm": {"ε1": 1.2, "ε2": 19}, "interband_ε2": {"0.5 eV": 60, "0.75 eV": 64, "1 eV": 40, "1.25 eV": 31, "1.5 eV": 25, "2 eV": 18, "3 eV": 15, "5 eV": 11}, "colour_CIELAB": {"L*": 75, "a*": 2, "b*": -1, "C*": 2}, "sunlight_absorbed_by_an_opaque_piece_percent": 43, "daylight_through_a_10_nm_film_percent": 25, "width_of_hyperbolic_range_eV": 0.0, "absorption_of_a_small_sphere_in_water_um2_per_um3": {"400 to 700 nm": 13, "700 to 1350 nm": 5.2}, "mean_interband_ε2_from_800_to_2500_nm": 44}, "ground_state": {"method": "r²SCAN", "program": "dft", "energy_above_hull_meV_per_atom": 98, "magnetic_order": "none"}, "notes_on_the_results": {"notes": ["The DFT code found the electrons' ground state again for the spectrum, with its own PAW datasets, at the structure that an earlier build had relaxed. The spectrum's ε₁ includes, at each photon energy, the part from the empty bands above those that are summed, and from the atoms' cores where their datasets allow that.", "The free electrons' plasma energy is 4.14 eV (4.6 across c and 2.9 along c). The plasmon is given for light polarised across c, where the crystal conducts best. That polarisation's ε₁ first rises through zero at 1.67 eV, but with an ε₂ of 22 that is too damped to count as a plasmon. The lowest zero that is sharp, or has little loss, is the plasmon at 19.72 eV.", "Up to 8 eV, the mean ε₂ of the transitions between bands has a local peak of 68 at 0.6 eV. For light polarised across c, the ε₂ of the transitions between bands is already over 1 at 0.3 eV, the lowest energy that is looked at, so no onset is given. A clear window, in which it stays under 1 just above the plasmon, is looked for only where the plasmon lies under 5 eV.", "At 633 nm, depending on the polarisation, it reflects 53% across c and 49% along c, a contrast of 4 points.", "The absorption of a small sphere of it in water has no strong, clear peak between 0.5 and 5 eV, but rises to 43 μm² per μm³ by 5 eV. The sphere's plasmon needs ε₁ near −3.5 and a small ε₂.", "From 4.49 eV to 5.83 eV, ε₁ is negative for one polarisation and positive for another, and that is the widest of several such stretches. But to count as hyperbolic it has to be larger in size than ε₂ in both, and no such range is 0.05 eV wide. Within that stretch it comes nearest at 5.65 eV, where ε is −1.7 + 11i across c and 2.0 + 13i along c."]}, "run_times": {"this_property": ["r²SCAN single point with independent-particle optics (4 atoms, 1,058 k-points, 35 empty bands, k·p interpolation between 529 of the k-points): 16 s on 16 vCPUs (Intel Xeon)."]}}